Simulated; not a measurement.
{"formula": "WS2", "space_group": "P6_3/mmc", "property": "point defect", "of": {"defect": "interstitial K"}, "method": {"name": "DD-RSH-CAM supercell at one k-point, with the atoms relaxed from where r²SCAN+rVV10 left them after a search in PBEsol, and corrected for its size, with r²SCAN+rVV10's changes of energy in a larger supercell of 114 atoms", "program": "VASP 6.6.1, with our DFT code for the band gap and the permittivities, and pydefect 0.10.1 for the correction", "known_error": "This sort of defect wasn't checked systematically, but donors' levels deeper than 0.1 eV were 0.4 eV from measured ones on average, and anion vacancies' 0.2 eV; those tests had no larger supercell and no relaxation in the hybrid. This method failed a later check on impurities of many sorts, though it would have passed without the cases in Ge. It missed 6 of 24 measured levels, and we allowed at most a fifth. With each missed one put at a band edge, it was off by 19% of the gap on average, and a guess of mid-gap by 28%. That leaves out 82 more, which it hadn't settled or hadn't been run for. Of the 17 in hosts other than Ge it missed 3, and was off by 14%, against that guess's 25%."}, "notes": ["Charges from +1 to −1 were calculated, in a supercell of 54 atoms whose images lie 9.5 Å apart. There, at one mean-value k-point, away from Γ, VASP relaxed eight defect structures with PBEsol, and then, with r²SCAN+rVV10, the best at each charge that the defect held. A relaxation stops, often at its first step in the second functional, once it is predicted to gain under 4 meV more in the first or 8 meV in the second, and that gain is counted. One that runs out of steps may have up to 50 meV left. The size correction (after Kumagai and Oba) uses a static permittivity of 5.4 to 13.3 by axis.", "Only its likeliest places were calculated, so a lower one may have been missed. Only the nearest neighbours are listed, so longer bonds may be left out.", "A shallow level's depth isn't the hybrid's own, since the model takes its mass and permittivity from the study in r²SCAN.", "The remaining notes are on the crystal's structure and ground state.", "The gap in r²SCAN+rVV10 is typically 20 to 30% too narrow, by our tests."], "caution": "Some of these results are doubtful; see the notes after them.", "structure": {"cell": {"a": 3.17, "c": 12.492}, "sites": [["W", "2c", "1/3", "2/3", 0.25], ["S", "4f", "1/3", "2/3", 0.6249]], "relaxed_in": "r²SCAN+rVV10", "starting_structure": "a measured one from the Crystallography Open Database"}, "values": {"host_band_gap_eV": 1.62, "stable_charges": [1, 0], "transition_levels": [{"charges": "+1/0", "above_valence_band_eV": 1.54, "below_conduction_band_eV": 0.08, "kind": "shallow donor"}]}, "ground_state": {"method": "r²SCAN+rVV10", "program": "our DFT code", "energy_above_hull_meV_per_atom": 0, "magnetic_order": "none"}, "notes_on_the_results": {"notes": ["VASP then relaxed the perfect cell and two of the defect's structures in DD-RSH-CAM, on the same lattice but without dispersion forces. The perfect cell's atoms moved by up to 0.02 Å, which gained 0.17 eV, and the defect's structures were given the same moves beforehand. The valence-band top is the perfect cell's highest level, moved by r²SCAN's step from its k-point to the true top. The gap of 1.62 eV is DD-RSH-CAM's by our DFT code on r²SCAN's structure, plus the 0.01 eV by which relaxing widened it at the cell's k-point. These values leave out spin–orbit coupling, which narrows the ground state's gap by 0.05 eV. DD-RSH-CAM's share of exact exchange falls from 100% at short range to 9% at long range, which is the inverse of the crystal's electronic permittivity, and is half way between at 0.3 Å. Where a band edge is made of d levels whose shell isn't full, DD-RSH-CAM's gap can be far too wide: by 1 to 3 eV in the monoxides from MnO to NiO (Liu et al., 2020, J. Phys.: Condens. Matter 32, 015502). In our tests it is 0.7 eV too wide in TiO₂, whose shell is empty, and in LiCoO₂, whose cobalt has no moment, it is 6.5 eV where HSE06 gives 4.2.", "With r²SCAN+rVV10, VASP also relaxed the states that are stable or nearly so in a larger supercell, of 114 atoms whose images lie 13.8 Å apart, and corrected them likewise. That changed their energies by +0.24 eV at +1. DD-RSH-CAM wasn't run in that cell, and its energies at those charges are given the same changes.", "As the Fermi level rises through the gap, the defect's charge goes from +1 to 0. (+1/0) is shallow: no deeper state of its electron was found, and a hydrogen-like model with a calculated band mass of 0.55 free-electron masses binds it by roughly 0.076 eV. No negative state was found to be stable in the gap.", "Counting from the valence-band top, the study from r²SCAN+rVV10's energies, in HSE06's gap of 1.6 eV, has (+1/0) shallow, about 0.076 eV from the conduction-band bottom by a hydrogen-like model.", "At a charge of +1, it has 6 S at 2.68 Å.", "In DD-RSH-CAM some of the charge is in a band at a charge of 0, so that state is left out.", "The defect's own relaxation in DD-RSH-CAM gained 0.01 eV at +1.", "These further numbers aren't settled. A state at a charge of 0 isn't counted, since some of the charge is in a band. If it is counted, then by DD-RSH-CAM's own states, at +1 and 0, (+1/0) lies 0.06 eV below the conduction-band bottom. The energy of so spread an electron depends on the cell. At its one k-point, the perfect crystal's lowest empty level lies 0.52 eV above the conduction-band bottom, and the electron gains up to 0.18 eV by exchange with itself.", "The functionals r²SCAN+rVV10, HSE06 and DD-RSH-CAM agree that this defect can turn positive (a donor level), and that it is stable at a charge of +1 and 0. A level counts here however deep it is, and needn't dope the crystal. The one level that can be compared is (+1/0): r²SCAN+rVV10, HSE06 and DD-RSH-CAM make it shallow by the same hydrogen-like model, and differ by under 1% of the gap. These results aren't independent: each hybrid starts from r²SCAN+rVV10's structures and spins and tries no other charge, and r²SCAN+rVV10 takes HSE06's band edges.", "Across a series of dopants between the atoms in this crystal, r²SCAN+rVV10, HSE06 and DD-RSH-CAM only partly agree on the trend of the levels that all three give as values. Among 6 dopants, 10 pairs of those levels have the same charges and lie at least 5% of the gap apart in some functional, and all three put 7 of these pairs in the same order. That leaves out any level that one of them doesn't settle, on which they may agree less. On whether a dopant can turn positive, negative, both or neither anywhere in the gap, they agree for 10 of the 11 whose stable charges all three give."]}, "run_times": {"this_property": ["Our DFT code, r²SCAN DFPT permittivity and Born charges with their ground state (6 atoms, 243 k-points, further k-points of its own for the field's response): 30 s on 4 vCPUs (AMD EPYC).", "Our DFT code, RPA@r²SCAN dielectric matrix at one q-point with its ground state (6 atoms, 9 k-points, 976 empty bands, 150 eV screening cutoff): 7 s on 16 vCPUs (AMD EPYC).", "Our DFT code, DD-RSH-CAM single point (6 atoms, 243 k-points): 22 s on 16 vCPUs (AMD EPYC).", "Our DFT code, DD-RSH-CAM's screened stand-in single point with band energies (6 atoms, 243 k-points, bands at 4 k-points): 52 s on 16 vCPUs (AMD EPYC).", "Our DFT code, r²SCAN single point, 2 runs (6 atoms): 5 s (98 k-points) and 5 s (432 k-points) on 4 vCPUs (AMD EPYC).", "Our DFT code, r²SCAN single point with band energies, 4 runs (6 atoms): from 4 s (98 k-points, bands at 7 k-points) to 5 s (98 k-points, bands at 21 k-points) on 4 vCPUs (AMD EPYC), summing to 18 s.", "Our DFT code, HSE06 single point with band energies (6 atoms, 243 k-points, bands at 4 k-points): 33 s on 16 vCPUs (AMD EPYC).", "Our DFT code, r²SCAN DFPT Γ-point phonons, permittivity and Born charges with their ground state (6 atoms, 243 k-points, further k-points of its own for the field's response): 18 s on 16 vCPUs (AMD EPYC).", "pydefect, finite-size charge corrections, 10 runs: 2 to 4 s each on 4 vCPUs, summing to 26 s.", "Its runs, timed or not, include those on the perfect crystal, and the semilocal search for the defect's structures."]}}